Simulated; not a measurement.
{"property": "how strain changes a point defect's energies", "host": "hcp Ti", "formula": "Ti", "defect": "Be on a site of Ti", "symbol": "Be_Ti", "method": "Plane-wave PAW DFT, in a supercell of 96 sites with 6×6×4 k-points, Methfessel–Paxton smearing of 0.2 eV and the defect's own symmetry, at 0 K and without vibrations, dispersion or spin–orbit coupling. It started on that site and was rattled and relaxed, and no other site was searched. PBEsol relaxed the atoms to 0.005 eV/Å without strain, and to 0.01 at each strain of the series. r²SCAN and RPBE each moved the atoms again, without strain. Each method has its own lattice and elastic constants, and its cutoff's middle is 390 eV in PBEsol, 450 eV in r²SCAN and 390 eV in RPBE. Each relaxed cell was searched for lower electronic states of that symmetry. A strained one starts from the unstrained structure and magnetic order, so another form may come lower under strain. Dipoles come from the stress less the perfect supercell's, averaged over the defect's own symmetry.", "known_error": "On about 4×4×4 k-points the main method (PBEsol, or RPBE in Fe, Co and Ni) missed 63 measured volumes of solutes and vacancies in elemental metals by just over 25% of their mean size on average, with every clear sign right, which narrowly fails a mark that was set beforehand. It was worst in iron and for both vacancies that were checked, whose contractions came out about twice the measured ones. No compound was checked. The series' departures from straight lines depend on the k-mesh, and are unsure.", "definitions": "Strain and stress are positive in tension. The conventional cell's a lies along x and its b in the plane of x and y, and tensors are listed as xx, yy, zz, yz, xz and xy. The elastic dipole is minus the formation energy's slope in the strain, with the atoms' chemical potentials fixed. The relaxation volume is that energy's slope in the pressure, where 1 Å³ is 6.24 meV/GPa. It's the crystal's change of volume at a fixed number of sites. An atom's listed neighbours are only its nearest, and may leave out bonds that are over about a tenth longer. Under biaxial strain the crystal is a film on the named plane with a free face, and under uniaxial stress a bar along the named direction with free sides, both by linear elasticity.", "notes": ["In this host the slopes under biaxial strain or uniaxial stress may depend on the k-mesh. In three of eight repeats on a finer k-mesh in non-cubic metals, a single defect's slope under biaxial strain or uniaxial stress moved by 12 to 17%, while its volume held."], "host_crystal": {"space_group": "P6_3/mmc", "a_b_c_Å": {"PBEsol": [2.901, 2.901, 4.589], "r²SCAN": [2.935, 2.935, 4.637], "RPBE": [2.967, 2.967, 4.695]}, "volume_per_atom_Å3": {"PBEsol": 16.72, "r²SCAN": 17.3, "RPBE": 17.89}, "bulk_modulus_GPa": {"PBEsol": 120, "r²SCAN": 118, "RPBE": 106}, "elastic_constants_in_PBEsol_GPa": {"C11": 178, "C12": 95, "C13": 82, "C33": 201, "C44": 41, "C66": 41}}, "structure_in_PBEsol": {"point_group_within_0.04_Å": "-6m2", "in_words": "One Be has 12 Ti at 2.76 to 2.84 Å, and lies on a site of Ti, which in the perfect crystal has 12 neighbours at a mean 2.87 Å.", "nearest_atoms_Å": ["Be 0.00 0.00 0.00", "Ti 1.40 -0.81 2.23", "Ti 1.40 -0.81 -2.23", "Ti 0.00 1.61 2.23", "Ti -1.40 -0.81 2.23", "Ti 0.00 1.61 -2.23", "Ti -1.40 -0.81 -2.23", "Ti -1.45 2.44 0.00", "Ti -2.84 0.04 0.00", "Ti 1.39 -2.48 0.00", "Ti 2.84 0.04 0.00", "Ti -1.39 -2.48 0.00", "Ti 1.45 2.44 0.00"]}, "elastic_dipole_eV": {"PBEsol": [-5.8, -5.8, -6.5, 0.0, 0.0, 0.0], "r²SCAN": [-6.1, -6.1, -6.2, 0.0, 0.0, 0.0], "RPBE": [-5.6, -5.6, -5.9, 0.0, 0.0, 0.0]}, "relaxation_volume_Å3": {"PBEsol": -8.1, "r²SCAN": -8.3, "RPBE": -8.7}, "slopes_of_the_formation_energy": {"meV_per_%_of_biaxial_strain": {"(0 0 1)": {"PBEsol": 64, "r²SCAN": 75, "RPBE": 67}}, "meV_per_%_of_strain_under_uniaxial_stress": {"[1 0 0]": {"PBEsol": 18, "r²SCAN": 23, "RPBE": 21}}}, "agreement_of_the_methods": "Each of the defect's volumes and slopes has 3 methods. Of the 3 that aren't close to zero, they agree on every sign, and their range is a median 14% of the largest size.", "series_in_PBEsol": {"hydrostatic_pressure": {"volume_change_%": [-1.5, 0.0, 1.5], "pressure_GPa": [1.85, 0.0, -1.74], "defect": {"change_in_formation_energy_meV": [-93, 0, 88], "mean_distance_from_Be_to_its_12_nearest_Ti_Å": [2.783, 2.799, 2.814]}}, "biaxial_strain_on_(0 0 1)": {"strain_%": [-2.0, -1.0, 0.0, 1.0, 2.0], "stress_GPa": [-4.26, -2.1, 0.0, 2.02, 3.93], "volume_change_per_unit_strain": 1.18, "defect": {"change_in_formation_energy_meV": [-150, -70, 0, 57, 97], "mean_distance_from_Be_to_its_12_nearest_Ti_Å": [2.778, 2.789, 2.799, 2.806, 2.813]}}, "uniaxial_stress_along_[1 0 0]": {"strain_%": [-1.0, 0.0, 1.0], "stress_GPa": [-1.24, 0.0, 1.11], "volume_change_per_unit_strain": 0.34, "defect": {"change_in_formation_energy_meV": [-17, 0, 20], "mean_distance_from_Be_to_its_12_nearest_Ti_Å": [2.796, 2.799, 2.801]}}}, "run_times": ["PBEsol relaxation, in the DFT code (96 atoms): 130 s on 32 vCPUs (Intel Xeon).", "PBEsol relaxation and search for lower states of the perfect supercell, in the DFT code (96 atoms): 93 s on 32 vCPUs (AMD EPYC).", "PBEsol relaxation and search for lower states, in the DFT code (96 atoms): 215 s on 32 vCPUs (Intel Xeon).", "PBEsol relaxations and searches for lower states under strain of the perfect supercell, in the DFT code, 3 runs (96 atoms): 123 to 207 s each on 32 vCPUs (AMD EPYC).", "PBEsol relaxations and searches for lower states under strain, in the DFT code, 3 runs (96 atoms): 731 to 1,479 s each on 32 vCPUs (AMD EPYC, Intel Xeon).", "r²SCAN relaxation and search for lower states of the perfect supercell, in the DFT code (96 atoms): 90 s on 32 vCPUs (AMD EPYC).", "r²SCAN relaxation and search for lower states, in the DFT code (96 atoms): 744 s on 32 vCPUs (Intel Xeon).", "RPBE relaxation and search for lower states of the perfect supercell, in the DFT code (96 atoms): 54 s on 32 vCPUs (AMD EPYC).", "RPBE relaxation and search for lower states, in the DFT code (96 atoms): 801 s on 32 vCPUs (Intel Xeon)."]}